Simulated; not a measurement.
{"formula": "Ag3BiS3", "space_group": "R3c", "property": "large polarons", "method": {"name": "r²SCAN, by Fröhlich's model and Feynman's solution of it, from the band masses, the Born charges and the vibrations at Γ", "program": "dft", "known_error": "In our tests on six simple semiconductors and halides, the electrons' coupling lay within 20% of the value that follows from measurements in five (listed by Devreese, arXiv:cond-mat/0004497) and was half of it in CuCl (whose measured phonon we took from memory), and holes, edges of d or f bands and compounds of Pb, Bi or Po weren't tested."}, "notes": ["Spin–orbit coupling is left out. Where an edge is made of the levels of Bi, other than s levels, it can change that carrier's mass severalfold, and the other values change with the mass.", "Masses are in electron masses, at the polar phonons' energy from each band edge, and α is the Fröhlich coupling. The model leaves out short-range forces, which can trap a carrier whatever its α.", "Here k is in the reciprocal vectors of the cell that is given.", "The remaining notes are on the crystal's structure and ground state.", "r²SCAN puts Cu's and Ag's filled d levels too high, so such a compound's gap is typically 0.6 to 1.1 eV too narrow, and can close.", "With spin–orbit coupling a gap in r²SCAN is usually too narrow, so it needn't be nearer the real one than the gap without."], "caution": "Some of these results are doubtful; see the notes after them.", "values": {"electron_frohlich_coupling": null, "electron_polaron_binding_meV": null, "electron_polaron_mass_m_e": null, "hole_frohlich_coupling": null, "hole_polaron_binding_meV": null, "hole_polaron_mass_m_e": null, "mean_longitudinal_polar_phonon_meV": null}, "structure": {"cell": {"a": 11.272, "c": 8.706}, "sites": [["Ag", "18b", 0.0329, 0.4004, 0], ["Bi", "6a", 0, 0, 0.1533], ["S", "18b", 0.2253, 0.1202, 0.4959]], "relaxed_in": "r²SCAN", "starting_structure": "a calculated one, made by putting other elements into a structure from the Materials Project or the Crystallography Open Database and relaxing it with the learned potential PET-OMat"}, "ground_state": {"method": "r²SCAN", "program": "dft", "energy_above_hull_meV_per_atom": 16, "magnetic_order": "none"}, "notes_on_the_results": {"notes": ["A polar vibration is so soft that the coupling depends on small errors in the forces. The lowest polar one lies at 21 cm⁻¹, and its kinetic energy is 88% Ag. Adding (2.5 meV)² to the square of each vibration's energy changes the coupling by more than our limit of 8%.", "ε∞ is 8.51 and ε₀ is 15.3, and 1/ε∞ − 1/ε₀, as a mean over directions, is 0.0519. The longitudinal polar modes that screen most lie between 3 and 38 meV. One mean stands for them only roughly. Of all this, only ε∞ counts as a value.", "Electrons, at the zone-boundary point k = (0.5, 0.5, 0): the conductivity mass is 0.44, and α uses ⟨√m⟩² = 0.46. Summed over the polar modes, α is 1.28, and with a mean phonon of 13 meV the length √(ħ/2mω) is 25.1 Å. The polaron is bound by 17.1 meV, and its mass is 0.56. None of these numbers for the electrons counts as a value, since they rest on that soft vibration, and since in r²SCAN another valley at a point near k = (0.49, 0, 0.12), or a flat stretch of the band, lies within 0.05 eV of their edge, and the model leaves that out.", "Holes, at Γ: the conductivity mass is 0.49, and α uses ⟨√m⟩² = 0.50. Summed over the polar modes, α is 1.33, and with a mean phonon of 13 meV the length √(ħ/2mω) is 24.1 Å. The polaron is bound by 17.7 meV, and its mass is 0.63. None of these numbers for the holes counts as a value, since they rest on that soft vibration.", "The lowest vibration at Γ, at 20 cm⁻¹, is too near zero to tell whether the crystal would distort.", "With so narrow a calculated gap, ε∞ and a light band's mass can be far off, and the polarons' values with them.", "The remaining notes are on the crystal's structure and ground state.", "The crystal's relaxation moved far from the starting structure.", "Another structure of this formula, one built by analogy with a form of Ag₃SbS₃, in space group P2_1/c, lies 11 meV per atom below the crystal."]}, "run_times": {"this_property": ["r²SCAN DFPT Γ-point phonons, permittivity and Born charges with their ground state (14 atoms, 54 k-points, further k-points of its own for the field's response): 65 s on 16 vCPUs (AMD EPYC).", "r²SCAN DFPT Γ-point phonons with their ground state (14 atoms, 6×6×6 k-mesh): 1.8 min on 16 vCPUs (AMD EPYC).", "r²SCAN single point with band energies, 2 runs (14 atoms, 28 k-points): 12 s (bands at 56 k-points) and 20 s (bands at 105 k-points) on 16 vCPUs (AMD EPYC).", "r²SCAN single point with band energies, 2 runs (14 atoms, 28 k-points, bands at 11 k-points): 15 s each on 4 vCPUs (AMD EPYC).", "Together these used 56 vCPU-minutes."]}}